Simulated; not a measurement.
{"formula": "Ag2ZnP2S6", "space_group": "C2/c", "property": "spin–orbit splittings at the band edges", "method": {"name": "r²SCAN with spin–orbit coupling", "program": "dft", "known_error": "In our tests on 11 semiconductors with no atom heavier than tellurium, r²SCAN's split-off energies were typically 5% under the measured ones (in Carrier and Wei, arXiv:cond-mat/0403409), while its gaps are usually too narrow, and its spin splittings have had only one test against measurement (Sakano et al., arXiv:1205.3005)."}, "notes": ["The bands, and so the gap, were made self-consistent with spin–orbit coupling, with no atom moved.", "The crystal has an inversion, which with time reversal keeps every level twofold, so no band's spins are split.", "The remaining notes are on the crystal's structure and ground state.", "r²SCAN+rVV10 puts Cu's and Ag's filled d levels too high, so such a compound's gap is typically 0.6 to 1.1 eV too narrow, and can close."], "structure": {"cell": {"a": 6.319, "b": 10.851, "c": 26.334, "beta": 97.25}, "sites": [["Ag", "8f", 0.1085, 0.0913, 0.0592], ["Ag", "8f", 0.1136, 0.1172, 0.1745], ["Zn", "8f", 0.0944, 0.4472, 0.131], ["P", "8f", 0.1148, 0.2367, 0.5813], ["P", "8f", 0.1258, 0.2202, 0.6666], ["S", "8f", 0.0062, 0.4111, 0.5622], ["S", "8f", 0.0791, 0.2891, 0.4332], ["S", "8f", 0.0927, 0.1065, 0.9478], ["S", "8f", 0.1776, 0.4247, 0.3111], ["S", "8f", 0.1743, 0.1892, 0.8148], ["S", "8f", 0.2577, 0.1168, 0.3039]], "relaxed_in": "r²SCAN+rVV10", "starting_structure": "a calculated one from the Materials Project"}, "values": {"r²SCAN_gap_without_the_coupling_eV": 2.31, "r²SCAN_gap_with_the_coupling_eV": 2.3, "valence_top_at": "Γ", "conduction_bottom_at": "Γ", "valence_spin_splitting_meV": 0, "valence_spin_splitting_coefficient_α_eV_Å": 0, "conduction_spin_splitting_meV": 0, "conduction_spin_splitting_coefficient_α_eV_Å": 0}, "ground_state": {"method": "r²SCAN+rVV10", "program": "dft", "energy_above_hull_meV_per_atom": 0, "magnetic_order": "none"}, "notes_on_the_results": {"notes": ["Without the coupling, neither edge is a threefold level that lies clear of the other bands, so no split-off energy is given."]}, "run_times": {"this_property": ["r²SCAN single point, 2 runs (44 atoms): 8 s (15 k-points) and 14 s (48 k-points) on 16 vCPUs (AMD EPYC).", "r²SCAN single point with band energies, 2 runs (44 atoms, 15 k-points): 13 s (bands at 5 k-points) and 25 s (bands at 36 k-points) on 16 vCPUs.", "r²SCAN+SOC single point with band energies (44 atoms, 15 k-points, with a search for the band edges over many further k-points): 80 s on 16 vCPUs (AMD EPYC).", "Together these used 37 vCPU-minutes."]}}